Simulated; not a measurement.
{"formula": "Zr3Ni2Rh2As4", "space_group": "Pm", "property": "band gap", "method": {"name": "HSE06, without phonons or spin–orbit coupling", "program": "dft", "known_error": "In our tests HSE06 closed several narrow gaps, of up to 0.3 eV, and an optical one of 0.75 eV. A zero can also be false where the real crystal has a lower symmetry."}, "values": {"band_gap_eV": 0.0}, "structure": {"cell": {"a": 6.523, "b": 3.875, "c": 7.322, "beta": 90.87}, "sites": [["Zr", "1a", 0, 0, 0], ["Zr", "1a", 0.4797, 0, 0.8509], ["Zr", "1b", 0.541, 0.5, 0.4804], ["Ni", "1a", 0.3896, 0, 0.2242], ["Ni", "1b", 0.6572, 0.5, 0.1086], ["Rh", "1a", 0.8601, 0, 0.6103], ["Rh", "1b", 0.1815, 0.5, 0.7355], ["As", "1a", 0.2327, 0, 0.5223], ["As", "1a", 0.7554, 0, 0.2841], ["As", "1b", 0.28, 0.5, 0.075], ["As", "1b", 0.7807, 0.5, 0.8005]], "relaxed_in": "r²SCAN", "starting_structure": "a calculated one from the Open Quantum Materials Database"}, "ground_state": {"method": "r²SCAN", "program": "dft", "energy_above_hull_meV_per_atom": 76, "band_gap_eV": 0.0, "magnetic_order": "none"}, "run_times": {"this_property": ["HSE06 single point with band energies (11 atoms, 105 k-points, bands at 12 k-points): 64 s on 16 vCPUs (AMD EPYC)."]}}